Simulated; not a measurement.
{"formula": "Y2Si(PO4)2(P2O7)", "space_group": "P2_12_12", "property": "band gap", "method": {"name": "HSE06, without phonons or spin–orbit coupling, but for the values that name the coupling", "program": "dft"}, "notes": ["Coordinates of k are in the reciprocal axes of the conventional cell."], "values": {"band_gap_eV": 7.56, "gap_type": "indirect", "valence_top_at": "zone-boundary point k = (0, 0, 0.5)", "conduction_bottom_at": "Γ", "least_direct_gap_eV": 7.72, "least_direct_gap_at": "Γ", "band_gap_with_spin_orbit_eV": 7.56}, "structure": {"cell": {"a": 7.008, "b": 16.356, "c": 5.461}, "sites": [["Y", "4c", 0.0938, 0.2837, 0.1324], ["Si", "2a", 0, 0, 0.5374], ["P", "4c", 0.088, 0.1692, 0.686], ["P", "4c", 0.1349, 0.4273, 0.6507], ["O", "2b", 0, 0.5, 0.5707], ["O", "4c", 0.0717, 0.0726, 0.7176], ["O", "4c", 0.0773, 0.7922, 0.8308], ["O", "4c", 0.0871, 0.1856, 0.4153], ["O", "4c", 0.093, 0.3981, 0.9033], ["O", "4c", 0.1226, 0.3656, 0.4512], ["O", "4c", 0.1645, 0.97, 0.3504], ["O", "4c", 0.2354, 0.6986, 0.1749]], "relaxed_in": "r²SCAN", "starting_structure": "a calculated one from the Materials Project"}, "ground_state": {"method": "r²SCAN", "program": "dft", "energy_above_hull_meV_per_atom": 11, "band_gap_eV": 6.42, "magnetic_order": "none"}, "notes_on_the_results": {"notes": ["Spin–orbit coupling doesn't change the gap in r²SCAN on this structure, and so is taken not to change HSE06's."], "on_the_method": {"known_error": "In our tests on 19 crystals other than halides to which it gave over 6 eV, HSE06 missed the measured gap, mostly an edge of absorption, by 0.65 eV on average, and was usually too narrow."}}, "run_times": {"this_property": ["HSE06 single point with band energies (44 atoms, 12 k-points, bands at 1 k-point): 54 s on 16 vCPUs (AMD EPYC).", "r²SCAN+SOC single point with band energies (44 atoms, 18 k-points, with a search for the band edges over many further k-points): 4.0 min on 16 vCPUs (AMD EPYC).", "Together these used 78 vCPU-minutes.", "Of these, the runs added for a study of the band edges with spin–orbit coupling (methods run: r²SCAN+SOC) used 63 vCPU-minutes.", "A calculation may also rest on runs that weren't added for it."]}}